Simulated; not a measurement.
{"formula": "ReSi", "space_group": "P2_13", "property": "plasma frequency and Fermi velocity", "method": {"name": "r²SCAN", "program": "The DFT code and BoltzTraP2 26.3.1", "known_error": "In our tests on 28 metals, its plasma frequencies missed the measured ones by 13% in the median and were mostly too high, most of all in the magnets Fe and FeSn, at 1.7 and 2.6 times the measured."}, "notes": ["BoltzTraP2 interpolated the bands from 121 irreducible k-points. The sums over the Fermi surface are at 300 K, without spin–orbit coupling. The plasma frequency is Drude's, unscreened. All electrons are taken to have one mean free path λ, which isn't calculated. Correlations that make electrons heavier are left out."], "values": {"plasma_frequency_eV": 3.65, "rms_fermi_velocity_1e5_m_per_s": 3.34, "resistivity_times_mean_free_path_1e-16_ohm_m2": 13.2}, "structure": {"cell": {"a": 4.768}, "sites": [["Re", "4a", 0.1157, 0.1157, 0.1157], ["Si", "4a", 0.4055, 0.4055, 0.4055]], "relaxed_in": "r²SCAN", "starting_structure": "a measured one from the Crystallography Open Database"}, "ground_state": {"method": "r²SCAN", "program": "dft", "energy_above_hull_meV_per_atom": 52, "magnetic_order": "none"}, "notes_on_the_results": {"notes": ["On their own k-mesh, these sums have 0.62 states per eV and atom at the Fermi level."]}, "run_times": {"this_property": ["r²SCAN single point with band energies, 2 runs (8 atoms, 432 k-points): 10 s (bands at 48 k-points) and 22 s (bands at 121 k-points) on 4 vCPUs (AMD EPYC).", "r²SCAN single point with band energies (8 atoms, 432 k-points, bands at 320 k-points): 12 s on 16 vCPUs (AMD EPYC).", "BoltzTraP2, band interpolation and Boltzmann transport, 2 runs (8 atoms, 5 bands): 3 s (48 irreducible k-points) and 3 s (121 irreducible k-points) on 4 vCPUs (AMD EPYC).", "Together these used 5.7 vCPU-minutes."]}}